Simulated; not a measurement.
{"formula": "Zr", "space_group": "P6_3/mmc", "property": "sound speeds, the Debye temperature, and rough estimates of the thermal conductivity", "method": {"name": "Christoffel's equation for sound, starting from the crystal as relaxed in r²SCAN", "program": "VASP 6.6.1", "run_in": "r²SCAN", "by_quantity": ["Debye temperature, longitudinal speed of sound, transverse speed of sound: r²SCAN, from the elastic constants"], "in_general": "The elastic constants, from strained cells in the ground state's own method, give the speeds and the Debye temperature. Cahill's model gives the conductivity of a glass, and Slack's formula a rough one for the crystal, with no scattering calculated and the anharmonicity guessed from Poisson's ratio. In our test on 51 measured crystals, with r²SCAN's elastic constants, Slack's was typically off by a factor of 2.6, either way. The ground state's own program gives the stresses. Our own scripts fit the elastic constants to them, and apply the published formulas."}, "structure": {"cell": {"a": 3.247, "c": 5.151}, "sites": [["Zr", "2c", "1/3", "2/3", 0.25]], "relaxed_in": "r²SCAN", "starting_structure": "a measured one from the Crystallography Open Database"}, "values": {"longitudinal_sound_speed_of_a_polycrystal_in_km/s": 4.81, "shear_sound_speed_of_a_polycrystal_in_km/s": 2.51, "Debye_mean_of_the_sound_speeds_in_km/s": 2.8, "highest_sound_speed_in_any_direction_in_km/s": 5.11, "lowest_sound_speed_in_any_direction_in_km/s": 2.28, "acoustic_impedance_of_a_polycrystal_in_MRayl": 31.0, "Debye_temperature_from_the_elastic_constants_in_K": 291, "least_lattice_thermal_conductivity_at_300_K_by_Cahill's_model_in_W/(m_K)": 0.62, "lattice_thermal_conductivity_at_300_K_by_Slack's_formula_in_W/(m_K)": null}, "notes_on_the_results": {"notes": ["Sound, from the elastic constants by VASP's r²SCAN: in a polycrystal 4.81 km/s lengthwise and 2.51 in shear, from a bulk modulus of 95.0 GPa, a shear modulus of 40.5 GPa and a density of 6.44 g/cm³. Its acoustic impedance is 31.0 MRayl.", "The three waves' speeds in km/s are 4.87, 2.62 and 2.28 along a; 5.11, 2.28 and 2.28 along c. Over all directions they range from 2.28 to 5.11.", "Debye temperature: 291 K, from a mean speed of 2.80 km/s, which is over the single crystal's directions and weights the slowest waves most.", "Cahill's model gives 0.62 W/(m K) at 300 K for the conductivity that its lattice would have as a glass, which is roughly the least that it could have.", "In r²SCAN it is a metal, whose electrons carry and scatter heat, so Slack's estimate is left out."]}, "run_times": {"this_calculation": ["The learned potential PET-OMat, finite-difference Hessian to precondition DFT's relaxation, 4 runs (2 atoms): 1 to 12 s each on 4 vCPUs (AMD EPYC), summing to 26 s.", "VASP, r²SCAN relaxation in a fixed cell for the elastic constants, 2 runs (2 atoms, 10,000 k-points, 1 step): 84 s to 2.7 min each on 16 vCPUs.", "VASP, r²SCAN relaxation in a fixed cell for the elastic constants, 2 runs (2 atoms, 10,000 k-points): 13 min (3 steps) and 21 min (4 steps) on 32 vCPUs (AMD EPYC).", "Together these used 19 vCPU-hours."]}}